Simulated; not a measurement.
{"film": "ZrSi2", "face": "ZrSi₂(021)", "precursor": "ZrBr4", "co_reactants": ["SiH4"], "about": "A calculated cycle of thermal atomic layer deposition (ALD), in growth on one face of the film itself, so it says nothing of nucleation on another material. Its values are calculated, and use a measurement only where they say so. The precursor and the process may never have been tried, and volatility wasn't calculated. * marks an adsorbed species, (g) a gas and (s) a solid. Formulas show which atoms are joined, and no multiple bonds.", "caveat": "In rev-vdW-DF2's tests of this slab with Cl, CO and an adatom, a finer k-mesh than the energies' moved an energy of adsorption by up to 0.02 eV (1.3%), a wider cell (where the site was the same) by 0.03 eV (2.3%), and more held layers by 0.10 eV (7.1%), where the percentages are of those energies' mean size. By rev-vdW-DF2's static energies this ending would take up more Si even at the film's Si-poor limit, so a lone fragment here binds to a face that would probably be partly covered.", "series": ["Thermal ALD on ZrSi₂(021) with SiH4, in which the metal's precursor changes", "Thermal ALD on ZrSi₂(021) from ZrBr4, in which the co-reactant changes", "Thermal ALD from ZrBr4 and SiH4, in which the film or its face changes"], "conditions": "ZrBr4 at 10 Pa for 2 s, then SiH4 at 100 Pa for 10 s, each followed by 5 s in vacuum.", "method": {"slab": "The slab was cut from the crystal at rev-vdW-DF2's lattice (a = 3.698, b = 14.789, c = 3.674 Å), and is 8.9 Å thick, with its lowest 56% of atoms held and Si outermost. In rev-vdW-DF2 it had the lowest surface energy, by only 2.8%, of 36 endings of 9 low-index faces that aren't polar, each in its smallest cell, at chemical potentials midway between those of the film's equilibria with its two neighbouring solids.", "dft": "Plane-wave PAW DFT in our DFT code. Each adsorbed fragment and each step was calculated alone on a slab about 11 to 14 Å wide. Learned potentials proposed poses and paths, and rev-vdW-DF2 gave the structures and the adsorbates' harmonic vibrations. r²SCAN+rVV10, optB88-vdW and RPBE are single points on those. optB88-vdW is close kin to rev-vdW-DF2, so their agreement shows little. RPBE has no dispersion, and can leave a molecule unbound on those structures, which acts as a false barrier to its landing, so its kinetics means little for bulky precursors.", "network": "The steps were listed by rule: the loss of each ligand, the scissions of small fragments, chosen transfers of H and of ligands, and the ways to volatile products. A step outside that list may be faster. A metal complex or silane that any of our cycles doses is taken only in the pose in which it lands, even where a step makes it on the face. Some have a form that is lower by 0.2 to about 2 eV, so such a step can be far too slow.", "rates": "Harmonic transition-state theory, on the adsorbates' own modes less a saddle's lowest, with those under 50 cm⁻¹ raised to that, and ideal gases with their full entropy. There's no tunnelling, and equivalent paths count once. Diffusion and a molecule's landing in its adsorbed state are assumed to have no barrier. An atom joins or leaves a solid, with no barrier, as a bare adatom. On a flat face a lone one usually lies well above the solid, so the last ligand may leave more easily at a real step or island. A metal atom can also do so with one of the face's O, as at a kink, and in a further run with one halogen. Either can give etching, which may or may not be real. Where DFT's layers of a compound film's own elements, or of Al or Zn, gather into islands, atoms also pass straight between those and the solids, which can speed etching as well as growth, though a step's values are a lone adatom's. Other atoms first have to leave theirs.", "simulation": "Our own mean-field rate equations, with 15 sites a nm² and nothing fitted to measurements, ran from the clean face for up to 100 cycles. Residues can go on building up for thousands, so even a growth that isn't marked as still changing may later fall, or stop. By-products never return, one with a metal, Si or B but no C or H leaves no faster than its vapour pressure in that functional allows (where it isn't also a reactant, and the calculated solids and 100 Pa of O2 can make it up; RPBE's is often many powers of ten above the others', and can give false etching), and the face keeps its structure. In a cycle, residues stay on top and block the face, and a solid that their chemical potentials favour is only noted. The precursor was also run by itself, on the steps that all its cycles on this face share, and once more with its metal's carbides, nitrides, oxides and phosphides free to grow and one atomic layer of the film within reach. Any carbon of its own can also become graphite, with no barrier, in a third such run, and in no other. In those three its own O, and its N except on a nitride, are crowded as its other fragments are. No other solid has a surface of its own, so the model can miss the growth of an oxide that ends a real window. The cycles ended sooner only where they repeated exactly, or were very slow to integrate. Any others are marked as still changing if their deposit varied by over 5% plus 0.005 atoms a nm² in the last 30, unless they swing. A swing's mean can depend on the time steps. The metal and each calculated compound of the film's two elements can grow, with no barrier to nucleation or to mixing, though a bare metal atom reaches a compound only through its pure solid, and one atomic layer of the earlier film can react in each cycle, or in the whole of a reactant's run by itself. Many windows rest on that depth. Si or B that nothing takes up stays adsorbed, so its dose limits itself by assumption. Bare foreign adatoms that are under 1e-20 a site name no solid, unless the face also holds islands of them, or bare carbon chains.", "crowding": "A fragment's binding weakens as in DFT's layers of it, or of one with the same two or more atoms other than H, and steeply beyond the densest, which a small cell can make too sharp for a large ligand. Any other, and NH3, is raised by the layer's spreading pressure times its van der Waals footprint, and if it's volatile by at most its binding. Any attraction in DFT's layers is left out, unless single atoms gather into islands. A gas with a calculated vapour pressure counts as volatile above 1e-4 Pa, a sharp switch that can itself start or stop the growth. Only this cycle's own layers lend their curves, so another cycle on this face may crowd the same fragment differently. A molecule that may lie on top of the layer takes almost no room, so one that evaporates slowly can pile up past a layer. A metal complex's saddle is raised as its reactants are, and any other by the mean of its two sides. There are no hydrogen bonds between unlike species, so NH3 and H2O are hindered too much. In 5678 of our rev-vdW-DF2 calculations of a fragment or a saddle in a layer of another, made after this rule was chosen, the mean rise was 0.52 eV, and 0.80 eV by this rule, whose mean error was 0.50 eV (77% of the rises' mean size). 40% of those layers were of O, CO, Cl or F, and 75% on pure metals. A full layer can jam, since a step's products need their whole size in it, which can give a false lack of growth. Growth can be very sensitive to those sizes: making one residue 7% smaller cut one cycle's a hundredfold, and giving fragments that differ only in H their own sizes, in place of one, moved some onsets by over 200 K, in several functionals alike. The model also assumes that H crowds only H, that bare metal atoms crowd only each other, that a co-reactant's own O, N, halogen, Si, B, Al or Zn species crowd only each other (but for O beside a halide or oxide precursor), and that all the rest crowd each other. In DFT's layers those groups do crowd each other. The assumption stands in for a real layer's defects and for reactions on top of it, so the groups' amounts can add up to more than a real face holds. One further run has a single group."}, "checks_against_measurements": ["This model missed our pass mark against published processes (70% of each outcome right, and temperatures within 50 K, better than guessing their median and 75% in order). So did an earlier version, whose cases guided its changes. It ran at its own doses, on flat faces, and is fitted to no case, but wasn't built blind to any. Growth counted, self-limited or not, at any temperature that the paper tried, unless one foreign solid stayed favoured. The figures are rev-vdW-DF2's. Its new cases are too few for a pass. Of 6 processes that grew the metal, it grew it in 3, but all of those are just old cases with one more dose. In 6 that grew an oxide or a nitride, it grew no metal, but nothing else either. For 7 precursors, its temperatures of decomposition were a mean 219 K from the published ones (42% of the absolute temperature; +162 K with its sign), or 120 K (23%; +40 K) if their carbon can become graphite, against 85 K for guessing their median. Many of the published ones are only upper bounds, and one is disputed. On the old cases, which are no test of the changes, it grew the metal in 19 of the 24 that did (RPBE in 4, and rev-vdW-DF2 in 2 if every adsorbate crowds every other), and wrongly in 3 of the 11 that didn't. It was off by 78 K (16%; +58 K) in 18 lowest reported temperatures of growth, against 47 K for guessing, and by 267 K (50%; +255 K) in 8 of decomposition, or 126 K (24%; +37 K) with graphite, against 86 K. Temperatures outside 50 to 650 °C count as those ends, and without graphite 9 of the 15 precursors didn't decompose below 650 °C. Most of the processes that grew the metal burn the ligands of Ru, Rh or Ir, and none confirms the model's growth from a chloride, or of a silicide or an aluminide.", "The model also missed our pass mark on published processes for Co, Cu, Ni, Pt, W and four nitrides, with no silicide or aluminide among them. They were listed beforehand, but the model was then changed after runs on closely related cycles, and a few weren't calculated. In rev-vdW-DF2 it grew the metal in 13 of 15 that did (7 if every adsorbate crowds every other, and 4 in RPBE), though two of those were only a Cu precursor's own decomposition. The count stayed at 13 until more of nitrogen's steps were added, which made it 14, but that came after these results had been seen, so the gain is no test. It grew the metal in just 2 of 12 more that had been set aside as poorer tests. It grew a conducting nitride in 2 of 10 that did, and only from 450 °C. Of 28 that gave an oxide, another nitride or nothing, it wrongly grew the conductor in 11 (4 with that crowding), and nothing in 14. With O₂ or O₃ as the only co-reactant, all 12 processes of Co, Cu, Ni and W really gave oxides, but it gave the metal in 7. It was off by a mean 122 K (23% of the absolute temperature; +89 K with its sign) in 11 lowest reported temperatures of growth, most of all on the nitrides, against 79 K for guessing their median. In 11 temperatures of decomposition, many only bounds and none on Cu or Ni, it was off by 264 K (51%; +264 K), or 135 K (26%; +84 K) with graphite, against 66 K. Those figures count as 650 °C the 2 that didn't grow below that, and the 7 that didn't decompose (1 with graphite).", "Against the tabulated enthalpies of 26 whole reactions of 12 precursors (halides, carbonyls and RuO₄), for each molecule of precursor, the mean absolute error was 1.57 eV (47% of the mean size) in rev-vdW-DF2, 1.59 (47%) in r²SCAN+rVV10, 1.94 (57%) in optB88-vdW and 1.76 (52%) in RPBE. Every one was too far uphill in every method, so the methods' spread doesn't show this error. VASP repeated three of them in all but RPBE, and was a further 0.05 to 0.36 eV uphill (2% to 13% of the error). In rev-vdW-DF2, 93 differences between them of over 0.3 eV (5.1 on average) were 15% off, and 95% had the right sign. So rev-vdW-DF2 missed our pass mark (0.5 eV and 15%). For 3 that burn two precursors' ligands, the mean absolute error was 5.53 eV (8.9% of the mean size) in rev-vdW-DF2, 4.46 (7.1%) in r²SCAN+rVV10, 5.67 (9.1%) in optB88-vdW and 4.88 (7.8%) in RPBE. So rev-vdW-DF2 missed our pass mark (the same).", "Against 15 barriers of small molecules on Ru, Rh, Ir and NiAl, derived from measurements (three are those of functionals that match molecular beams, one of them RPBE), the mean absolute error was 0.41 eV (46% of the mean size) in rev-vdW-DF2, 0.50 (55%) in r²SCAN+rVV10, 0.35 (39%) in optB88-vdW and 0.16 (18%) in RPBE. On average rev-vdW-DF2 put the 7 from the gas 0.56 eV (77%) too low, the 5 splittings on the surface 0.29 eV (31%) too low and the 3 recombinations 0.28 eV (22%) too high. In rev-vdW-DF2, 29 differences between them of over 0.2 eV (0.87 on average) were 58% off, and 86% had the right sign. So rev-vdW-DF2 missed our pass mark (0.2 eV and 25%, with differences under 50% off and 85% right in sign). RPBE met it. Trends between faces are barely tested. No measured case had a halogen, a precursor or a large ligand, or was on Mo or a silicide.", "Against 9 binding energies of H, O and small molecules on Ru, Rh and Ir, derived from measurements, the mean absolute error was 0.33 eV (29% of the mean size) in rev-vdW-DF2, 0.49 (43%) in r²SCAN+rVV10, 0.33 (29%) in optB88-vdW and 0.29 (25%) in RPBE. In rev-vdW-DF2, all of them were too strong. RPBE's error is mostly that of NH₃ and two alkanes, which it binds too weakly or not at all. In rev-vdW-DF2, 7 differences between them of over 0.2 eV (0.61 on average) were 25% off, and 100% had the right sign. So rev-vdW-DF2 missed our pass mark (0.2 eV and 25%, with differences under 50% off and 85% right in sign). Trends between faces are barely tested. No measured case had a halogen, a precursor or a large ligand, or was on Mo or a compound."], "this_network": {"fragments": 25, "steps": {"with a saddle": 28, "with no saddle on their lowest proposed path": 1, "with an estimated top": 4, "dropped, since a fragment of theirs falls apart by itself": 1}, "layers": 6}, "how_steps_are_given": "Each functional's list is the reaction energy and the barrier (electronic, in eV), and log10 of the rate constant per second at 200, 300 and 400 °C. All are for the bare face, and count from reactants that lie apart, so crowding changes them. A rate is the constant times each reactant's coverage, and a landing's is for one site at its dose's pressure. The bonds and the prefactor are rev-vdW-DF2's, and the prefactor goes with the electronic barrier at 300 °C. The lists of fastest steps rank only scissions, chosen transfers and desorption, and not additions or most other reverse steps, which may be faster.", "cycle": {"simulation": "rev-vdW-DF2's at 400 °C", "outcome": "self-limited growth", "its last cycle's balance for each Zr atom, to two figures, without traces but with side reactions, which an endless supply of gas can make huge": "ZrBr4(g) + 4 SiH4(g) → ZrSi2(s) + 2 SiBr2(g) + 8 H2(g)", "route": "One closed route along that cycle's net flows, for one unit of ZrSi2. Others run beside it, so its net reaction needn't be the balance.", "net": {"reaction": "ZrBr4(g) + 4 SiH4(g) → ZrSi2(s) + 2 SiBr2(g) + 8 H2(g)", "electronic energy, and free energy at 200, 300 and 400 °C with each gas at 1 bar, in eV": {"rev-vdW-DF2": [2.66, -0.37, -0.94, -1.52], "r²SCAN+rVV10": [3.61, 0.57, 0.01, -0.58], "optB88-vdW": [3.16, 0.12, -0.44, -1.03], "RPBE": [3.37, 0.34, -0.23, -0.81]}, "agreement": "The functionals disagree on the sign at 300 °C, where they differ by up to 0.95 eV, or 235% of its mean size."}, "doses": [{"dose": "ZrBr4", "sum": "ZrBr4(g) + 4 Si* → ZrSi2(s) + 2 SiBr2(g)", "steps": [{"step": "ZrBr4(g) → ZrBr4*", "rev-vdW-DF2": [-1.75, 0.0, 3.6, 3.6, 3.5], "r²SCAN+rVV10": [-1.73, 0.0, 3.6, 3.6, 3.5], "optB88-vdW": [-1.71, 0.0, 3.6, 3.6, 3.5], "RPBE": [-0.05, 0.0, -1.3, -1.1, -1.0]}, {"step": "ZrBr4* + Si* → ZrBr3* + SiBr*", "rev-vdW-DF2": [-0.41, 0.31, 9.3, 9.9, 10.3], "r²SCAN+rVV10": [-0.46, 0.35, 8.9, 9.6, 10.0], "optB88-vdW": [-0.28, 0.31, 9.2, 9.8, 10.2], "RPBE": [-0.54, 0.47, 7.6, 8.4, 9.1], "bonds_at_the_saddle": "Zr–Br 3.19 Å, Br–Si 3.28 Å", "log10_prefactor": 12.6}, {"step": "ZrBr3* → ZrBr2* + Br*", "rev-vdW-DF2": [-0.07, 0.67, 5.6, 6.9, 7.8], "r²SCAN+rVV10": [-0.16, 0.77, 4.6, 6.0, 7.0], "optB88-vdW": [-0.05, 0.69, 5.4, 6.7, 7.6], "RPBE": [-0.26, 0.67, 5.6, 6.8, 7.7], "bonds_at_the_saddle": "Zr–Br 3.55 Å", "log10_prefactor": 12.8}, {"step": "ZrBr2* → ZrBr* + Br*", "rev-vdW-DF2": [0.05, 0.73, 4.9, 6.2, 7.2], "r²SCAN+rVV10": [0.0, 0.84, 3.7, 5.2, 6.3], "optB88-vdW": [0.07, 0.74, 4.8, 6.1, 7.1], "RPBE": [0.0, 0.77, 4.5, 5.9, 6.9], "bonds_at_the_saddle": "Zr–Br 3.17 Å", "log10_prefactor": 12.6}, {"step": "ZrBr* → Zr* + Br*", "rev-vdW-DF2": [0.58, 1.1, 0.6, 2.6, 4.1], "r²SCAN+rVV10": [0.59, 1.26, -1.1, 1.2, 2.9], "optB88-vdW": [0.66, 1.17, -0.1, 2.1, 3.6], "RPBE": [0.82, 1.42, -2.8, -0.1, 1.7], "bonds_at_the_saddle": "Zr–Br 3.37 Å", "log10_prefactor": 12.3}, {"step": "Br* + Si* → SiBr*", "rev-vdW-DF2": [0.46, 0.94, 2.5, 4.3, 5.5], "r²SCAN+rVV10": [0.5, 1.15, 0.4, 2.5, 4.0], "optB88-vdW": [0.5, 0.94, 2.6, 4.3, 5.6], "RPBE": [0.21, 0.98, 2.2, 4.0, 5.3], "bonds_at_the_saddle": "Si–Br 2.69 Å", "log10_prefactor": 12.6}, {"step": "SiBr* + Br* → SiBr2*", "times": "2", "rev-vdW-DF2": [0.97, 1.12, 0.7, 2.8, 4.2], "r²SCAN+rVV10": [1.02, 1.28, -1.0, 1.3, 3.0], "optB88-vdW": [0.88, 1.06, 1.2, 3.2, 4.6], "RPBE": [0.91, 1.12, 0.6, 2.7, 4.2], "bonds_at_the_saddle": "Si–Br 2.55 Å", "log10_prefactor": 12.6}, {"step": "SiBr2* → SiBr2(g)", "times": "2", "rev-vdW-DF2": [2.38, 2.38, -7.5, -3.2, -0.3], "r²SCAN+rVV10": [2.77, 2.77, -11.6, -6.6, -3.2], "optB88-vdW": [2.33, 2.33, -6.9, -2.8, 0.1], "RPBE": [1.65, 1.65, 0.3, 3.2, 5.2], "log10_prefactor": 17.7}, {"step": "Zr* → Zr(s)", "reaction_energy_eV": {"rev-vdW-DF2": 0.42, "r²SCAN+rVV10": 0.54, "optB88-vdW": 0.37, "RPBE": 0.44}}, {"step": "1/2 Zr(s) + Si* → 1/2 ZrSi2(s)", "times": "2", "reaction_energy_eV": {"rev-vdW-DF2": -0.78, "r²SCAN+rVV10": -0.8, "optB88-vdW": -0.73, "RPBE": -0.72}}]}, {"dose": "SiH4", "sum": "4 SiH4(g) → 8 H2(g) + 4 Si*", "steps": [{"step": "SiH4(g) → SiH4*", "times": "4", "rev-vdW-DF2": [-0.35, 0.0, 5.2, 5.1, 5.1], "r²SCAN+rVV10": [-0.35, 0.0, 5.2, 5.1, 5.1], "optB88-vdW": [-0.36, 0.0, 5.2, 5.1, 5.1], "RPBE": [0.14, 0.14, 1.3, 1.8, 2.1]}, {"step": "SiH4* → SiH3* + H*", "times": "4", "note": "Its top is the highest of several saddles.", "rev-vdW-DF2": [-1.35, 0.17, 10.3, 10.5, 10.7], "r²SCAN+rVV10": [-1.55, 0.19, 10.1, 10.4, 10.6], "optB88-vdW": [-1.26, 0.22, 9.7, 10.1, 10.3], "RPBE": [-1.23, 0.27, 9.3, 9.7, 10.0], "bonds_at_the_saddle": "Si–H 1.54 Å", "log10_prefactor": 12.0}, {"step": "SiH3* → SiH2* + H*", "times": "4", "rev-vdW-DF2": [-0.27, 0.48, 8.3, 9.1, 9.6], "r²SCAN+rVV10": [-0.37, 0.5, 8.2, 9.0, 9.5], "optB88-vdW": [-0.17, 0.59, 7.2, 8.2, 8.8], "RPBE": [-0.21, 0.56, 7.5, 8.4, 9.1], "bonds_at_the_saddle": "Si–H 2.18 Å", "log10_prefactor": 13.3}, {"step": "SiH2* → SiH* + H*", "times": "4", "rev-vdW-DF2": [-0.47, 0.27, 10.9, 11.3, 11.6], "r²SCAN+rVV10": [-0.57, 0.28, 10.8, 11.3, 11.6], "optB88-vdW": [-0.46, 0.3, 10.6, 11.1, 11.4], "RPBE": [-0.48, 0.26, 11.0, 11.4, 11.7], "bonds_at_the_saddle": "Si–H 2.05 Å", "log10_prefactor": 13.7}, {"step": "SiH* → Si* + H*", "times": "4", "rev-vdW-DF2": [-0.23, 0.49, 8.5, 9.3, 9.8], "r²SCAN+rVV10": [-0.21, 0.64, 6.9, 7.9, 8.7], "optB88-vdW": [-0.22, 0.51, 8.2, 9.1, 9.7], "RPBE": [-0.18, 0.52, 8.1, 8.9, 9.6], "bonds_at_the_saddle": "Si–H 2.09 Å", "log10_prefactor": 13.6}, {"step": "2 H* → H2*", "times": "8", "rev-vdW-DF2": [0.97, 1.3, 0.1, 2.5, 4.1], "r²SCAN+rVV10": [1.15, 1.46, -1.6, 1.0, 2.9], "optB88-vdW": [0.96, 1.33, -0.2, 2.1, 3.8], "RPBE": [0.93, 1.29, 0.2, 2.5, 4.1], "bonds_at_the_saddle": "H–H 1.20 Å", "log10_prefactor": 13.8}, {"step": "H2* → H2(g)", "times": "8", "rev-vdW-DF2": [0.14, 0.14, 13.0, 13.1, 13.1], "r²SCAN+rVV10": [0.17, 0.17, 13.0, 13.1, 13.1], "optB88-vdW": [0.11, 0.11, 13.0, 13.1, 13.1], "RPBE": [-0.06, 0.0, 13.0, 13.1, 13.1], "log10_prefactor": 14.3}]}]}, "competing_reactions": {"fastest_steps_of_each_reactant_and_ligand": {"ZrBr4*": [{"step": "ZrBr4* + Si* → ZrBr3* + SiBr*", "values": "as above"}, {"step": "ZrBr4* → ZrBr3* + Br*", "rev-vdW-DF2": [-0.87, 0.31, 9.3, 9.9, 10.3], "r²SCAN+rVV10": [-0.97, 0.23, 10.1, 10.5, 10.8], "optB88-vdW": [-0.78, 0.29, 9.5, 10.0, 10.4], "RPBE": [-0.75, 0.18, 10.7, 11.0, 11.2], "bonds_at_the_saddle": "Zr–Br 3.45 Å", "log10_prefactor": 12.6}, {"step": "ZrBr4* → ZrBr4(g)", "rev-vdW-DF2": [1.75, 1.75, -0.2, 2.9, 5.0], "r²SCAN+rVV10": [1.73, 1.73, 0.0, 3.0, 5.1], "optB88-vdW": [1.71, 1.71, 0.2, 3.2, 5.3], "RPBE": [0.05, 0.05, 13.0, 13.1, 13.1], "log10_prefactor": 18.2}], "SiH4*": [{"step": "SiH4* → SiH4(g)", "rev-vdW-DF2": [0.35, 0.35, 11.6, 12.1, 12.4], "r²SCAN+rVV10": [0.35, 0.35, 11.6, 12.1, 12.4], "optB88-vdW": [0.36, 0.36, 11.5, 12.0, 12.3], "RPBE": [-0.14, 0.0, 13.0, 13.1, 13.1], "log10_prefactor": 15.2}, {"step": "SiH4* → SiH3* + H*", "values": "as above"}, {"step": "SiH4* + Br* → SiH3* + HBr*", "rev-vdW-DF2": [0.68, -5.3, -2.1, 0.2], "r²SCAN+rVV10": [0.7, 1.95, -6.7, -3.2, -0.8], "optB88-vdW": [0.74, 1.86, -5.7, -2.4, -0.1], "RPBE": [0.66, 1.7, -4.1, -1.1, 1.0], "bonds_at_the_saddle": "Si–H 1.94 Å, H–Br 1.64 Å", "log10_prefactor": 13.9}]}, "the_precursor_alone": {"about": "One dose and purge of the precursor on the clean face at 400 °C, in rev-vdW-DF2's simulation.", "gases_given_off_less_taken_up_per_nm2": {"ZrBr4(g)": -0.76}, "left_on_each_nm2": {"Si*": 4.2, "Br*": 3.0}, "one_of_its_routes": "ZrSi2(s) + ZrBr4(g) → 2 ZrSi(s) + 4 Br*", "steps": [{"step": "ZrBr4(g) → ZrBr4*", "values": "as above"}, {"step": "ZrBr4* → ZrBr3* + Br*", "values": "as above"}, {"step": "ZrBr3* → ZrBr2* + Br*", "values": "as above"}, {"step": "ZrBr2* → ZrBr* + Br*", "values": "as above"}, {"step": "ZrBr* → Zr* + Br*", "values": "as above"}, {"step": "Zr* → Zr(s)", "values": "as above"}, {"step": "ZrSi2(s) → ZrSi(s) + Si*", "times": "2", "reaction_energy_eV": {"rev-vdW-DF2": -0.1, "r²SCAN+rVV10": -0.19, "optB88-vdW": -0.13, "RPBE": -0.17}}, {"step": "1/2 Zr(s) + Si* → 1/2 ZrSi2(s)", "times": "2", "values": "as above"}]}, "by_thermodynamics": {"about": "Each reactant's most favourable overall reaction by itself or with the film, whatever its rate, among the calculated solids and this network's gases, by rev-vdW-DF2's free energy at 300 °C.", "ZrBr4": "none", "SiH4": {"reaction": "SiH4(g) → Si(s) + 2 H2(g)", "electronic energy, and free energy at 200, 300 and 400 °C with each gas at 1 bar, in eV": {"rev-vdW-DF2": [-0.24, -0.74, -0.84, -0.94], "r²SCAN+rVV10": [-0.18, -0.69, -0.78, -0.88], "optB88-vdW": [-0.2, -0.7, -0.8, -0.9], "RPBE": [0.0, -0.51, -0.6, -0.7]}, "agreement": "The functionals agree on the sign at 300 °C, where they differ by up to 0.24 eV, or 32% of its mean size."}}, "decomposition_in_the_gas": {"method": "Single points in Gaussian bases in our DFT code, on PBE0-D3(BJ) structures, for the single steps that a search with the learned potential OrbMol-v2 found likeliest. Saddles have transition-state theory's rates, and bonds that break without one a ceiling, from rejoining at every collision. The rates are for 10 Pa of the vapour in 100 Pa of N2, and are forward ones alone, so less is lost where the products rejoin. Surfaces, chains and routes of several steps aren't counted, and can be far faster. Against 5 measured rates of silanes' and aluminium alkyls' eliminations at high pressure, the rates were off by a mean factor of 18.1 in ωB97M-V, 19.8 in PBE0-D3(BJ) and 86.0 in r²SCAN-D4. As free-energy barriers, in ωB97M-V, 8 differences between them of over 0.2 eV (0.68 on average) were 29% off, and 100% had the right sign. So ωB97M-V missed our pass mark (tenfold, with differences under 50% off and 85% right in sign). No transition metal's rate was checked, nor the slowing at low pressure. These rates aren't in the simulation.", "ZrBr4": {"fastest_at_400_°C": "ZrBr4 → ZrBr3 + Br", "log10 of a ceiling on the calculated channels' forward rate per second at 200, 300 and 400 °C": {"ωB97M-V": [-26.1, -18.9, -14.0], "PBE0-D3(BJ)": [-27.4, -20.0, -14.9], "r²SCAN-D4": [-28.3, -20.7, -15.5], "ωB97M(2)": [-27.6, -20.1, -15.0], "CCSD(T)": [-27.6, -20.1, -15.0]}}, "SiH4": {"fastest_at_400_°C": "SiH4 → SiH2 + H2", "doubts": ["This molecule is one of the check's. At 837 °C and high pressure, ωB97M-V's rate for single molecules is 7.4 times too slow."], "log10 of the calculated channels' forward rate per second at 200, 300 and 400 °C": {"ωB97M-V": [-13.9, -9.4, -6.3], "PBE0-D3(BJ)": [-14.8, -10.2, -6.9], "r²SCAN-D4": [-15.2, -10.5, -7.2], "ωB97M(2)": [-14.9, -10.2, -7.0], "CCSD(T)": [-14.4, -9.8, -6.7]}}}}, "simulated_growth": {"about": "Simulated every 25 °C. Growth is the metal's atoms a nm² in the last cycle, and counts from 0.15. It's unlimited, as in chemical vapour deposition, if it's over 30 or if a dose of the precursor by itself still deposits over a quarter as much after 200 to 1,900 s of it, on the shared steps, which lack any traps or routes that this cycle's add. That deposit may then still be changing, by tenfold or more. What one reactant deposits otherwise is named at about that share, and etching is a net loss of the metal. Such rates assume an endless supply of gas. Self-limited growth needn't be saturated, since the cycle may clear the residues that stop a reactant by itself. A window is where growth is self-limited, the metal's share of the deposit is within 9 at.% of the film's, the precursor doesn't go on depositing with its residues, and no foreign solid is named. One is named only if it's favoured at the end of every dose (in unlimited growth, of the precursor's), among the elements and the incomplete set of compounds, nearly all binary, that were calculated. The face also has to hold over one atom a nm² of each of its foreign elements, even if only in whole ligands, so a solid may be favoured within a window too. Of several, the one that gains most for each of its atoms is named, though another may be more stable. All four functionals put every checked deposition from a halide, a carbonyl or RuO4 too far uphill, by about half of its enthalpy's mean size, so a lack of growth, or etching, may be false even where they agree.", "doubt": "Whether rev-vdW-DF2 has a window rests on which adsorbates are assumed to crowd each other.", "rev-vdW-DF2": {"°C": [100, 150, 200, 250, 300, 350, 400], "Zr in a cycle": [0, 0, 0.0053, 0.045, 0.079, 0.12, 0.59], "Si in a cycle": [0, 0, 0.011, 0.091, 0.16, 0.25, 1.2], "Zr from the precursor alone": [0, 0, 0.028, 0, 0, 0, 0], "at_350_°C_where_the_cycles_give_no_growth": {"left_on_each_nm2": {"Si*": 16, "Br*": 3.3}, "most_limiting_step": "SiBr2* → SiBr2(g), in the dose and purge of ZrBr4. Its barrier on the bare face is 2.38 eV. Made ten times faster both ways, it raises the growth a few cycles later from 0.12 to 0.31, the most of 8 tried that pile up no residue. Over the last 20 of 200 more cycles the mean growth is 0.31 with that haste, and 0.12 without."}}, "r²SCAN+rVV10": {"outcomes": {"50 to 425 °C": "no growth of ZrSi2", "450 to 650 °C": "self-limited growth"}, "°C": [100, 150, 200, 250, 300, 350, 400], "Zr in a cycle": [0, 0, 0, 0, 0, 0.012, 0.038], "Si in a cycle": [0.015, 0, 0.0051, 0, 0.0066, 0.023, 0.076], "Zr from the precursor alone": [0, 0, 0, 0.023, 0, 0, 0], "still_changing_in_the_last_cycle": "100 °C", "at_400_°C_where_the_cycles_give_no_growth": {"left_on_each_nm2": {"Si*": 16, "Br*": 3.3}, "most_limiting_step": "SiBr2* → SiBr2(g), in the dose and purge of ZrBr4. Its barrier on the bare face is 2.77 eV. Made ten times faster both ways, it raises the growth a few cycles later from 0.038 to 0.1, the most of 8 tried that pile up no residue. Over the last 20 of 200 more cycles the mean growth is 0.1 with that haste, and 0.038 without."}}, "optB88-vdW": {"°C": [100, 150, 200, 250, 300, 350, 400], "Zr in a cycle": [0, 0, 0, 0.034, 0.062, 0.093, 0.41], "Si in a cycle": [0, 0, 0, 0.067, 0.12, 0.19, 0.82], "Zr from the precursor alone": [0, 0, 0.017, 0.017, 0, 0, 0], "still_changing_in_the_last_cycle": "200 °C", "at_350_°C_where_the_cycles_give_no_growth": {"left_on_each_nm2": {"Si*": 16, "Br*": 3.3}, "most_limiting_step": "SiBr2* → SiBr2(g), in the dose and purge of ZrBr4. Its barrier on the bare face is 2.33 eV. Made ten times faster both ways, it raises the growth a few cycles later from 0.093 to 0.24, the most of 7 tried that pile up no residue. Over the last 20 of 200 more cycles the mean growth is 0.24 with that haste, and 0.093 without."}}, "RPBE": {"outcomes": {"50 to 650 °C": "no growth of ZrSi2"}, "°C": [100, 150, 200, 250, 300, 350, 400], "Zr in a cycle": [0, 0, 0, 0, 0, 0, 0.017], "Si in a cycle": [0, 0, 0, 0, 0.0059, 0.011, 0.018], "Zr from the precursor alone": [0, 0, 0, 0, 0, 0, 0], "at_400_°C_where_the_cycles_give_no_growth": {"left_on_each_nm2": {"Si*": 6.6, "Br*": 0.73}, "most_limiting_step": "SiBr2* → SiBr2(g), in the dose and purge of SiH4. Its barrier on the bare face is 1.65 eV. Made ten times faster both ways, it raises the growth a few cycles later from 0.017 to 0.031, the most of 9 tried that pile up no residue. Over the last 20 of 200 more cycles the mean growth is 0.029 with that haste, and 0.017 without."}}, "rev-vdW-DF2, if every adsorbate crowds every other": {"50 to 450 °C": "no growth of ZrSi2", "475 to 625 °C": "self-limited growth", "650 °C": "self-limited growth; a dose converts or removes nearly all of the main solid within reach, so the amounts may depend on that assumed depth"}}, "one_simulated_cycle": {"about": "Cycle 4 of rev-vdW-DF2's simulation at 400 °C, on each nm². Only the largest amounts are given.", "doses": [{"dose": "ZrBr4", "gases_given_off_less_taken_up": {"SiBr2(g)": 0.87, "ZrBr4(g)": -0.59}, "left_after_its_purge": {"Si*": 14, "Br*": 3.3, "SiBr*": 0.58}, "change_in_solids": {"ZrSi2(s)": 0.59}}, {"dose": "SiH4", "gases_given_off_less_taken_up": {"H2(g)": 4.7, "SiH4(g)": -2.4, "SiBr2(g)": 0.31, "HBr(g)": 0.0075}, "left_after_its_purge": {"Si*": 16, "Br*": 3.3}, "change_in_solids": {}}]}, "simulated_window_up_to_400_°C": {"rev-vdW-DF2": "375 to 400 °C", "r²SCAN+rVV10": "none", "optB88-vdW": "375 to 400 °C", "RPBE": "none", "agreement": "The functionals disagree on whether there is one.", "rev-vdW-DF2, if every adsorbate crowds every other": "none", "rev-vdW-DF2, if a metal atom can join or leave the film with one halogen, as at a kink": "350 to 400 °C"}}